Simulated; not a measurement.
{"formula": "Ga5As2PS3", "space_group": "Pmm2", "property": "orbital make-up of the electronic states", "method": {"name": "r²SCAN, with Löwdin's projections of the states", "program": "our DFT code", "known_error": "In our tests on 61 crystals, our DFT code and VASP agreed within 0.05 eV on a centre and 1 point on a share nine times in ten, but another choice of orbitals often changes a share by 10 to 60% of itself, and typically moves a centre by 0.1 eV, or by 0.3 for an early metal's d and 0.7 for a metal's p."}, "notes": ["Our DFT code projects the states on free atoms' orbitals, made orthogonal by Löwdin's method, and our own script averages over energy, so counts and shares are approximate.", "A shell's centre is the mean energy of the middle 80% of its filled states, over all its element's atoms, and its marks are the means around their 10% and 90% points. Its count includes its share of the bonds, so a formally empty shell has one too.", "Energies are from the valence-band top, and states are counted down to −17 eV. A shell may have gaps between its marks, so its centre is a mean and needn't be a level. Weight in a distant band can pull a mark far out, and the centre too.", "The shares of the highest filled and the lowest empty state are means over any states that are degenerate with them. Those within 0.3 eV can differ, since a flatter band nearby can outweigh that state.", "The rest of the states lies in shells that aren't named, such as most elements' outer s, or in no orbital, as between the atoms.", "The remaining notes are on the crystal's structure and ground state.", "The gap in r²SCAN is typically 20 to 30% too narrow, by our tests."], "structure": {"cell": {"a": 3.853, "b": 11.556, "c": 5.521}, "sites": [["Ga", "1a", 0, 0, 0], ["Ga", "2g", 0, 0.3448, 0.0127], ["Ga", "2h", 0.5, 0.1686, 0.4881], ["As", "2g", 0, 0.174, 0.7508], ["P", "1c", 0.5, 0, 0.2465], ["S", "1b", 0, 0.5, 0.7801], ["S", "2h", 0.5, 0.3373, 0.2628]], "relaxed_in": "r²SCAN", "starting_structure": "a calculated one, made by putting other elements into a structure from the Materials Project or the Crystallography Open Database and relaxing it with the learned potential PET-OMat"}, "values": {"filled_shells": {"Ga 4s": {"electrons_per_atom": 1.0, "centre_eV": -7.28, "lower_mark_eV": -12.7, "upper_mark_eV": -3.8}, "Ga 4p": {"electrons_per_atom": 1.8, "centre_eV": null, "lower_mark_eV": null, "upper_mark_eV": -1.5}, "As 4s": {"electrons_per_atom": 1.4, "centre_eV": -10.86, "lower_mark_eV": -12.8, "upper_mark_eV": -6.4}, "As 4p": {"electrons_per_atom": 3.7, "centre_eV": -2.87, "lower_mark_eV": -6.5, "upper_mark_eV": -0.9}, "P 3p": {"electrons_per_atom": 3.7, "centre_eV": -3.25, "lower_mark_eV": -6.5, "upper_mark_eV": -1.1}, "S 3p": {"electrons_per_atom": 4.6, "centre_eV": -2.83, "lower_mark_eV": -6.1, "upper_mark_eV": -0.8}}, "shares_within_0.3_eV_of_the_valence_band_top_percent": {"S 3p": 77, "As 4p": 12, "Ga 4p": 5, "P 3p": 5, "the rest": 2}, "shares_within_0.3_eV_of_the_conduction_band_bottom_percent": {"Ga 4s": 39, "Ga 4p": 19, "S 3p": 13, "As 4p": 3, "As 4s": 2, "P 3p": 2, "the rest": 21}, "shares_of_the_highest_filled_state_percent": {"As 4p": 53, "P 3p": 27, "Ga 4p": 14, "S 3p": 4, "the rest": 2}, "shares_of_the_lowest_empty_state_percent": {"Ga 4s": 48, "S 3p": 15, "Ga 4p": 7, "As 4s": 7, "As 4p": 1, "the rest": 21}}, "ground_state": {"method": "r²SCAN", "program": "our DFT code", "energy_above_hull_meV_per_atom": 17, "magnetic_order": "none"}, "notes_on_the_results": {"notes": ["Part of Ga 4p lies far down, among the s bands, which pull its lower mark down to −12.4 eV, and can pull its centre too, which comes out at −5.14 eV, so neither is given as a value."]}, "run_times": {"this_property": ["Our DFT code, r²SCAN single point with density of states (11 atoms, 105 k-points, 750-point k-mesh for the density of states): 36 s on 16 vCPUs (AMD EPYC)."]}}